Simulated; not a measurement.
{"subject": "2H-WSe₂ with Br on 1.56% of the Se sites (5.0×10²⁰ cm⁻³)", "series": ["Dopants on 1.56% of the Se sites of 2H-WSe₂ (5.0×10²⁰ cm⁻³)", "Br on Se in 2H-WSe₂"], "host": {"name": "2H-WSe₂", "space_group": "P6_3/mmc", "conventional_vectors_ang": {"a": [3.3, 0.0, 0.0], "b": [-1.65, 2.858, 0.0], "c": [0.0, 0.0, 13.151]}, "about": "Its lattice was relaxed beforehand in our DFT code, with r²SCAN+rVV10. It's the bulk layered crystal, and not a monolayer. Where the cell has several layers, only one holds a dopant.", "conduction_edge_at": "0.54 of the way from Γ to K", "valence_edge_at": "Γ"}, "cell": {"about": "One neutral dopant in a periodic cell with the undoped lattice, so the dopants form an ordered array, all of them substitutional, with no pairs, clusters or compensating defects. It doesn't show whether so much can be dissolved, or how much of it would be active in a real sample. In particular, one neutral dopant can't form a negative DX centre by taking another's electron.", "formula": "W32Se63Br", "nearest_dopants_apart_ang": 13.2, "vectors_ang": [[0.0, 0.0, 13.151], [13.2, 0.0, 0.0], [6.6, 11.432, 0.0]]}, "structure": {"method": "r²SCAN+rVV10 in VASP 6.6.1 (our patched build), on a k-mesh of 3×3×3, through Γ, with our own optimiser. PBEsol first relaxed 6 starts with no symmetry in a cell of 72 atoms: the dopant on its site, with its neighbours moved out or in, with a bond broken in either of two ways, and shaken. r²SCAN+rVV10 then relaxed the lowest few there, each with the symmetry that it nearly had, and the best once more with no symmetry and a bond stretched. The lowest, and up to three others that might be lower at this concentration, were then relaxed in this cell. A form with less symmetry is taken only if it's lower by about 0.03 eV. In r²SCAN+rVV10, a dopant whose valence differs from the replaced atom's began with a moment, and unless one is given lost it, or was lower without it. A hybrid's own relaxation, which wasn't run, might trap a carrier that this leaves free.", "site": "Se site, beside 3 W", "point_group": "3m", "keeps_the_site's_symmetry": true, "dopant's_move_ang": 0.09, "bonds_ang": ["W 2.621", "W 2.621", "W 2.621"], "the_replaced_atom's_bonds_ang": ["W 2.533", "W 2.533", "W 2.533"], "atoms_near_the_dopant_ang": ["Br 0.000 0.000 0.000", "W -1.683 -0.972 1.758", "W 0.000 1.943 1.758", "W 1.683 -0.972 1.758", "Se 1.656 2.871 0.080", "Se -1.658 -2.870 0.080", "Se 3.314 -0.001 0.080", "Se 1.658 -2.870 0.080", "Se -3.314 -0.001 0.080", "Se -1.656 2.871 0.080", "Se 0.000 0.000 3.388", "Se -1.651 -0.953 -3.150", "Se 0.000 1.906 -3.150", "Se 1.651 -0.953 -3.150", "W 3.284 1.896 1.759", "W 0.000 -3.793 1.759", "W -3.285 1.896 1.759"]}, "lattice_strain": {"method": "r²SCAN+rVV10 in VASP 6.6.1 (our patched build): the doped cell's stress, less the undoped cell's and corrected for the plane waves' cutoff and the forces left on its atoms, over the host's stiffness. This is the strain that would free the cell, to first order, averaged over the dopant's orientations. It includes the free carriers' own effect. The bands below are at the undoped lattice, and the gap's further change is the undoped host's under this strain, in r²SCAN+rVV10.", "known_error": "Against measured lattices, for 17 dopants in Si, Ge, diamond, GaAs, GaSb and two oxides, the median error in the strain over the dopants' density was 0.25 Å³, or 9%, with every sign right, which passed our check. In those oxides, Nb's in SrTiO₃ was 1% too large, and Sn's in In₂O₃ 37% too small. It has no layered host.", "mean_linear_strain_percent": -0.054, "by_axis_percent": {"across c": -0.055, "along c": -0.051}, "linear_strain_over_the_dopants'_density_ang3": -1.06, "gap's_further_change_eV": -0.002}, "bands": {"method": "Each method is a self-consistent run in VASP 6.6.1 (our patched build) on the structure above, with a Gaussian smearing of 0.08 eV and no spin–orbit coupling. Our own script unfolds its orbitals by projecting them on the host's Bloch states. A doped cell's band edge is where most of the weight of the host's edge state has gone, so the dopant's own states may lie in the gap beyond it. Where the dopant splits degenerate states, an edge or valley is the mean of those that fold onto one k-point of the cell. Changes are from the same cell with no dopant, and an edge's own shift is against the mean potential at the cores of the host's atoms beyond the dopant's neighbours. A share on an atom is that of the weight within all the atoms' spheres. Carriers count as free where over half of their orbital (or 35%, if that gives a whole number of them) lies on the host's few states nearest the edge, or nearly all on its nearest dozen, and the edge itself holds some. Two filled orbitals that share one such state evenly count as one. The plane waves reach 330 eV, with the PAW files Br_GW, Se_GW and W_sv. The undoped host's Fermi surface for that many carriers comes from fine k-meshes of its primitive cell, in the same method, at 0 K, and gives the rigid bands' values. The unfolded band's shift and slope at one pair of k-points then give the values with the dopant, and those with the same carriers in a uniform background in its place. Those points lie away from the array's Bragg planes, on HSE06's surface for the nearest of 0.5, 1, 2 or 3 carriers in the cell. An ordered array also slows an orbital just by mixing in the host's states that it folds nearby, as a random alloy wouldn't. So the slope is divided by that which the same mixture of up to 14 of the nearest would have in the rigid bands. The Fermi level and the edges keep the array's repulsion between those states, except among nearly level ones, whose mean is taken. The optical mass is ne²/ε₀ωp², with ωp unscreened, so a measured plasma edge lies lower by about √ε∞. It has no enhancement by phonons. None of these functionals has the carriers' dynamical screening, which narrows a real doped crystal's gap, and only the hybrid has part of their exchange. The array folds host states near the conduction edge onto each other, and the dopant's self-consistent potential mixes them. The scattering potential is the root-mean-square matrix element between those that first become nearly level, about 0.02 eV from the edge and 1.10 Å⁻¹ apart, times the cell's volume. Where a second band is nearly level at the same wavevector, the mean includes the element with it too, which may be zero by symmetry. In the Born approximation the rate of scattering between them goes as its square. It isn't a mobility, and says nothing of scattering between other states. It's left out where the dopant mixes them strongly with further levels.", "known_error": "The masses missed our check against measured plasma energies: for 10 pairs of host and dopant, HSE06's median error was 32%, and the meta-GGAs' 19 to 34%. In HSE06, Mo in In₂O₃ got no mass, and counts as a miss. P in Ge was within 1%, Sn in In₂O₃ about 10% too light, C in GaAs 45% too heavy, and Nb in SrTiO₃ 65% too light. Two labs' masses for Al in ZnO themselves differ by a factor of 1.8. The rise of the absorption edge, or of the Fermi level over the valence edge, missed our check: for 10 donors in oxides and GaN, HSE06's was always above the measured one, by a median of 0.24 eV, or 82%, and the meta-GGAs' by 0.23 to 0.29 eV. It had the right order in 39 of the 41 pairs of one lab's samples that differ by over 0.05 eV. The gap's narrowing by carriers missed our check: for Si in β-Ga₂O₃ and Zn in GaAs, HSE06 gave only about 12% of that inferred from measurements, and the meta-GGAs about 5%. Which of a dopant's carriers are bound, and its own levels, weren't checked against measurements, and one dopant in a cell can't be a mixture of charge states. Mo on 6.25% of In₂O₃'s In sites has no free electrons here in HSE06, though measured Mo-doped films have 2 to 5×10²⁰ cm⁻³. In our tests on F in ZnO and Al in Si, a cutoff of 620 eV with finer grids moved the meta-GGAs' change of gap, Fermi level and mass by at most 1%. For Al in 54 atoms of Si, a finer k-mesh moved HSE06's by 3%, 1% and under 1%. The array's shape matters. For 147 dopants in two shapes of cell, scaled to one concentration, r²SCAN's change of gap differed by a median of 0.012 eV (28% of it), and for one in ten by over 0.04 eV, or more than its own size. Between two shapes of cell, for 120 donors and acceptors in r²SCAN, the dopant's effect on the Fermi level differed by a median of 0.006 eV (2% of its depth), and for one in ten by over 0.04 eV (9%). Its effect on the mass differed by under 4% of the mass for nine in ten. ", "r²SCAN, a meta-GGA": {"k_mesh": "4×4×4, shifted off Γ", "spin": "It was started with a moment, and lost it.", "outcome": "Each dopant gives 1 free electron to the host's conduction band, or 5.0×10²⁰ cm⁻³.", "undoped_gap_eV": 1.136, "gap_change_eV": -0.046, "conduction_edge": {"shift_eV": -0.069, "weight_kept_percent": 92, "on_the_dopant_percent": 2.4, "split_between": [{"shift_eV": -0.088, "weight_percent": 62}, {"shift_eV": -0.027, "weight_percent": 30}]}, "valence_edge": {"shift_eV": -0.022, "weight_kept_percent": 99, "on_the_dopant_percent": 0.1}, "next_valleys": [{"band": "conduction", "at": "0.25 of the way from K to H", "from_the_edge_when_undoped_eV": 0.255, "change_eV": 0.064}, {"band": "valence", "at": "K", "from_the_edge_when_undoped_eV": 0.225, "change_eV": -0.01}], "free_electrons": {"with_the_dopant": {"optical_mass_in_electron_masses": 0.607, "unscreened_plasma_energy_eV": 1.07}, "undoped_in_a_uniform_background": {"gap_change_eV": -0.002, "fermi_level_above_the_conduction_edge_eV": 0.133, "optical_mass_in_electron_masses": 0.559, "unscreened_plasma_energy_eV": 1.11}, "undoped_with_rigid_bands": {"fermi_level_above_the_conduction_edge_eV": 0.132, "optical_mass_in_electron_masses": 0.561, "optical_mass_by_axis": {"across c": 0.581, "along c": 0.524}, "unscreened_plasma_energy_eV": 1.11, "states_at_the_fermi_level_per_eV_cm3": 6e+21}, "rigid_bands'_change_with_spin_orbit_coupling": {"fermi_level's_depth_eV": -0.003, "optical_mass_percent": 2}}, "band_at_the_fermi_surface": {"slope_over_the_undoped_band's": 0.92, "with_only_the_seven_nearest_put_down_to_the_array": 0.88, "with_the_array's_own_slowing": 0.86, "weight_kept_percent": 69, "on_the_dopant_percent": 3.2, "mostly_in_its_shell": "p", "on_the_replaced_atom_when_undoped_percent": 0.4}, "scattering_potential_for_electrons_eV_ang3": 42.0, "notes": ["It's given no Fermi level with the dopant, since in such layered cells the sampled k-points often disagree with the cell's own k-mesh. Its mass rests on the same points, and so is uncertain.", "It may also have a state with a moment, as another method does. Their energies weren't compared.", "The mass with the dopant is rough, and may change much with the cell, since the band keeps only 69% of its weight at the sampled k-points."]}, "TASK, a meta-GGA made for band gaps": {"k_mesh": "4×4×4, shifted off Γ", "spin": "It was started with a moment, and the array's moments are all parallel. An edge's level is the two spins' mean.", "outcome": "The dopant mixes so strongly with the host's conduction band that its electrons are neither clearly free nor clearly bound, so they are given no number, Fermi level or mass.", "moment_bohr_magnetons": {"cell": 0.73, "in_the_dopant's_sphere": 0.02, "in_its_neighbours'": 0.53}, "undoped_gap_eV": 1.395, "conduction_edge": {"note": "It isn't well defined, since the dopant spreads its weight over levels that lie well apart.", "split_in_the_majority_spin_between": [{"shift_eV": -0.175, "weight_percent": 28}, {"shift_eV": -0.061, "weight_percent": 49}, {"shift_eV": 0.067, "weight_percent": 8}]}, "valence_edge": {"shift_eV": -0.022, "weight_kept_percent": 99, "on_the_dopant_percent": 0.1, "minority_spin_over_majority_eV": 0.021}, "next_valleys": [{"band": "conduction", "at": "0.25 of the way from K to H", "from_the_edge_when_undoped_eV": 0.096, "change_eV": null}, {"band": "valence", "at": "K", "from_the_edge_when_undoped_eV": 0.222, "change_eV": -0.011}]}, "LAK, a meta-GGA made for gaps and bonding": {"k_mesh": "4×4×4, shifted off Γ", "spin": "It was started with a moment, and the array's moments are all parallel. An edge's level is the two spins' mean.", "outcome": "Each dopant gives 1 free electron to the host's conduction band, or 5.0×10²⁰ cm⁻³.", "undoped_gap_eV": 1.201, "gap_change_eV": -0.044, "conduction_edge": {"shift_eV": -0.068, "weight_kept_percent": 88, "on_the_dopant_percent": 2.3, "split_in_the_majority_spin_between": [{"shift_eV": -0.126, "weight_percent": 46}, {"shift_eV": -0.046, "weight_percent": 40}], "minority_spin_over_majority_eV": 0.038}, "valence_edge": {"shift_eV": -0.024, "weight_kept_percent": 99, "on_the_dopant_percent": 0.1, "minority_spin_over_majority_eV": 0.016}, "next_valleys": [{"band": "conduction", "at": "0.25 of the way from K to H", "from_the_edge_when_undoped_eV": 0.263, "change_eV": 0.063}, {"band": "valence", "at": "K", "from_the_edge_when_undoped_eV": 0.223, "change_eV": -0.01}], "free_electrons": {"undoped_in_a_uniform_background": {"gap_change_eV": 0.001, "fermi_level_above_the_conduction_edge_eV": 0.134, "optical_mass_in_electron_masses": 0.554, "unscreened_plasma_energy_eV": 1.12}, "undoped_with_rigid_bands": {"fermi_level_above_the_conduction_edge_eV": 0.133, "optical_mass_in_electron_masses": 0.555, "optical_mass_by_axis": {"across c": 0.576, "along c": 0.519}, "unscreened_plasma_energy_eV": 1.12, "states_at_the_fermi_level_per_eV_cm3": 6e+21}}, "scattering_potential_for_electrons_eV_ang3": 48.0, "notes": ["We couldn't follow the unfolded band at the sampled k-points, where the dopant mixes strongly with it or another band crosses it, so it's given no Fermi level or mass."]}, "no_result": {"HSE06": "It wasn't run in this cell."}}, "run_times": ["PBEsol relaxation of a doped cell in VASP, 6 runs (72 atoms): 412 to 1,361 s each on 8 vCPUs (AMD EPYC).", "r²SCAN+rVV10 relaxation of a doped cell in VASP, 4 runs (72 to 96 atoms): 1,220 to 7,971 s each on 32 vCPUs (AMD EPYC, Intel Xeon).", "r²SCAN bands of the doped cell in VASP, 2 runs (96 atoms): 1,697 to 2,729 s each on 32 vCPUs (AMD EPYC, Intel Xeon).", "r²SCAN+rVV10 stress of the doped cell in VASP (96 atoms): 3,348 s on 32 vCPUs (AMD EPYC).", "r²SCAN+rVV10 stress of the undoped cell in VASP (96 atoms): 1,237 s on 32 vCPUs (AMD EPYC).", "r²SCAN bands of the undoped cell in VASP (96 atoms): 877 s on 32 vCPUs (AMD EPYC).", "r²SCAN bands of the undoped cell with carriers in a uniform background in VASP (96 atoms): 1,574 s on 32 vCPUs (AMD EPYC).", "TASK bands of the doped cell in VASP (96 atoms): 2,599 s on 32 vCPUs (AMD EPYC).", "TASK bands of the undoped cell in VASP (96 atoms): 1,241 s on 32 vCPUs (AMD EPYC).", "TASK bands of the undoped cell with carriers in a uniform background in VASP (96 atoms): 1,488 s on 32 vCPUs (AMD EPYC).", "LAK bands of the doped cell in VASP (96 atoms): 2,729 s on 32 vCPUs (AMD EPYC).", "LAK bands of the undoped cell in VASP (96 atoms): 1,282 s on 32 vCPUs (AMD EPYC).", "LAK bands of the undoped cell with carriers in a uniform background in VASP (96 atoms): 1,592 s on 32 vCPUs (AMD EPYC)."]}